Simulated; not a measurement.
{"formula": "C4H6MnO5", "space_group": "Pna2_1", "property": "band gap", "method": {"name": "HSE06, without phonons or spin–orbit coupling", "program": "dft"}, "notes": ["Excitations within a partly filled d shell can absorb light far below this gap.", "Coordinates of k are in the reciprocal axes of the conventional cell.", "The remaining notes are on the crystal's structure and ground state.", "r²SCAN+U+rVV10 can choose the wrong magnetic order, or give one to a crystal that really has none."], "values": {"band_gap_eV": 4.87, "gap_type": "indirect", "valence_top_at": "zone-boundary point k = (0.5, 0.5, 0)", "conduction_bottom_at": "Γ", "least_direct_gap_eV": 4.93, "least_direct_gap_at": "Γ", "sizes_of_the_largest_moments_within_atomic_spheres_μB": {"Mn": 4.22}}, "structure": {"cell": {"a": 8.054, "b": 8.24, "c": 9.45}, "sites": [["Mn", "4a", 0.2172, 0.2177, 0], ["H", "4a", -0.0042, 0.3563, 0.2389], ["H", "4a", 0.0302, 0.7528, 0.9839], ["H", "4a", 0.0027, 0.0441, 0.1573], ["H", "4a", 0.1566, 0.1815, 0.405], ["H", "4a", 0.1606, 0.3404, 0.5316], ["H", "4a", 0.1818, -0.0011, 0.2177], ["C", "4a", 0.0345, 0.4484, 0.8824], ["C", "4a", 0.0668, 0.4128, 0.3239], ["C", "4a", 0.0902, 0.2876, 0.4443], ["C", "4a", 0.2375, 0.4595, 0.2661], ["O", "4a", 0.029, 0.6507, 0.4713], ["O", "4a", 0.1205, 0.032, 0.1329], ["O", "4a", 0.1794, 0.0715, 0.82], ["O", "4a", 0.1855, 0.4354, 0.8515], ["O", "4a", 0.2052, 0.8752, 0.6648]], "relaxed_in": "r²SCAN+U+rVV10 (U = 1.7 eV on Mn)", "starting_structure": "a measured one from the Crystallography Open Database"}, "ground_state": {"method": "r²SCAN+U+rVV10", "program": "dft", "energy_above_hull_meV_per_atom": 92, "band_gap_eV": 3.65, "magnetic_order": "antiferromagnetic"}, "notes_on_the_results": {"on_the_method": {"known_error": "We have no test on such salts of divalent manganese, and in our tests on ten ionic halides without moments, to which it gave 4 to 6 eV, HSE06 was 1.1 to 2.6 eV narrower than the measured band gap."}}, "run_times": {"this_property": ["HSE06 single point with band energies (64 atoms, 8 k-points, bands at 5 k-points, spin-polarised): 2.1 min on 16 vCPUs (AMD EPYC)."]}}